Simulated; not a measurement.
{"formula": "Rb4GeSiO6", "space_group": "Cm", "property": "refractive index and optical absorption", "method": {"name": "r²SCAN by independent particles, moved to HSE06's gap, without excitons, local fields, phonons or spin–orbit coupling", "program": "dft", "known_error": "In our tests on 54 crystals with direct gaps over 1.2 eV, it missed the refractive index measured below the gap by 3% on average, while Abbe numbers were about a quarter too high, and absorption near the edge was often only half the measured."}, "notes": ["The remaining notes are on the crystal's structure and ground state.", "The gap in r²SCAN is typically 20 to 30% too narrow, by our tests."], "values": {"refractive_index_at_long_wavelengths": 1.61, "electronic_permittivity": 2.58, "refractive_index_at_589_nm": 1.62, "refractive_index_at_589_nm_by_polarisation": {"along b": 1.59, "nearly perpendicular to the ab plane": 1.63, "at 7° from a": 1.64}, "birefringence_at_long_wavelengths": 0.045, "birefringence_at_589_nm": 0.048, "abbe_number": 55, "onset_of_direct_absorption_at_1_per_μm_eV": 5.83, "onset_above_band_gap_eV": 0.7, "onset_of_direct_absorption_at_10_per_μm_eV": 6.61, "direct_absorption_at_589_nm_per_μm": 0, "efficiency_of_an_ideal_solar_cell_0.5_μm_thick_by_direct_absorption_percent": 0.0}, "structure": {"cell": {"a": 11.541, "b": 6.032, "c": 8.114, "beta": 126.86}, "sites": [["Rb", "2a", 0, 0, 0], ["Rb", "2a", 0.1215, 0, 0.6754], ["Rb", "2a", 0.3706, 0, 0.5427], ["Rb", "2a", 0.7478, 0, 0.1281], ["Ge", "2a", 0.6764, 0, 0.5173], ["Si", "2a", 0.4374, 0, 0.1519], ["O", "2a", 0.2846, 0, 0.114], ["O", "2a", 0.437, 0, 0.9548], ["O", "2a", 0.6742, 0, 0.7263], ["O", "2a", 0.839, 0, 0.5544], ["O", "4b", 0.0483, 0.2949, 0.3225]], "relaxed_in": "r²SCAN", "starting_structure": "a calculated one from the Open Quantum Materials Database"}, "ground_state": {"method": "r²SCAN", "program": "dft", "energy_above_hull_meV_per_atom": 16, "magnetic_order": "none"}, "notes_on_the_results": {"notes": ["Every transition is moved up by 1.04 eV, which makes the least direct gap 5.21 eV, as in HSE06. The band gap in HSE06 is 5.13 eV, and without phonons nothing is absorbed between the two.", "The transition across r²SCAN's least direct gap, at Γ, is weak: its Kane energy 2|p|²/m is 0.12 eV, as a mean over polarisations. The first transition at that point whose mean Kane energy is 1 eV or more lies 0.63 eV higher.", "Direct absorption that is under 1 per μm, but can still matter in a thick piece, begins at the least direct gap of 5.21 eV.", "Some polarisation reaches 1 per μm at 5.66 eV, and at 5.94 eV all of them do, a spread of 0.28 eV. The first polarisation lies at 8° from a and the last along b, 90° apart.", "Up to 12 eV, the mean ε₂, smoothed by 0.1 eV, has peaks of 1.9 at 8.1 eV, 1.9 at 9.4 eV, 1.9 at 10.4 eV and 1.8 at 11.2 eV.", "The onsets share the error of HSE06's gap. In our tests on crystals other than halides to which it gave 4 to 6 eV, HSE06 missed 14 measured band gaps by 0.4 eV on average, nearly always too narrow, and 28 edges of absorption by as much, either way.", "The remaining notes are on the crystal's structure and ground state.", "The crystal's relaxation began in space group P1 with 12 atoms in the primitive cell, and ended within 0.03 Å of the higher symmetry of space group Cm."]}, "run_times": {"this_property": ["HSE06 single point with band energies (12 atoms, 3×3×3 k-mesh, bands at 7 k-points): 41 s on 16 vCPUs (Intel Xeon).", "r²SCAN single point with independent-particle optics (12 atoms, 80 k-points, 90 bands, k·p interpolation between the k-points): 88 s on 4 vCPUs (Intel Xeon).", "r²SCAN single point with independent-particle optics (12 atoms, 80 k-points, 1 k-point for the optics, 25 empty bands): 50 s on 4 vCPUs (Intel Xeon).", "Together these used 20 vCPU-minutes."]}}